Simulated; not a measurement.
{"formula": "ThCd2Sn", "space_group": "P4/mmm", "property": "orbital make-up of the electronic states", "method": {"name": "r²SCAN, with Löwdin's projections of the states", "program": "our DFT code", "known_error": "In our tests on 61 crystals, our DFT code and VASP agreed within 0.05 eV on a centre and 1 point on a share nine times in ten, but another choice of orbitals often changes a share by 10 to 60% of itself, and typically moves a centre by 0.1 eV, or by 0.3 for an early metal's d and 0.7 for a metal's p."}, "notes": ["Our DFT code projects the states on free atoms' orbitals, made orthogonal by Löwdin's method, and our own script averages over energy, so counts and shares are approximate.", "A shell's centre is the mean energy of the middle 80% of its filled states, over all its element's atoms, and its marks are the means around their 10% and 90% points. Its count includes its share of the bonds, so a formally empty shell has one too.", "In our tests against measurement (in arXiv:1505.05245 and arXiv:2007.11150), r²SCAN put the d states of Zn and Cd 1.6 to 3.2 eV too high.", "Energies are from the Fermi level, and states are counted down to −12 eV, or −17 for Th 6d, Cd 4d, Sn 5s and Sn 5p. A shell may have gaps between its marks, so its centre is a mean and needn't be a level. Weight in a distant band can pull a mark far out, and the centre too.", "Densities of states are of both spins, and are converged to about 5%, except beside narrow peaks and in dips. Those at the Fermi level are averaged over about 0.1 eV, so beside a steep edge they take in its tail.", "The rest of the states lies in shells that aren't named, such as most elements' outer s, or in no orbital, as between the atoms. Most metals' empty p shells aren't projected on, so their neighbours' counts and shares take in part of that weight.", "The d shell of Th is wide enough to take in part of the neighbours' states, so its weight in the filled states and at the Fermi level can be too high.", "The f shell of Th is empty in the free atom, so its count is mixed in from other states, and its weight in the filled states and at the Fermi level depends much on the projection.", "These states are calculated without spin–orbit coupling, which would split Sn 5p, Th 5f and Th 6d."], "structure": {"cell": {"a": 4.577, "c": 4.947}, "sites": [["Th", "1a", 0, 0, 0], ["Cd", "2e", 0, 0.5, 0.5], ["Sn", "1c", 0.5, 0.5, 0]], "relaxed_in": "r²SCAN", "starting_structure": "a calculated one from the Open Quantum Materials Database"}, "values": {"filled_shells": {"Th 6d": {"electrons_per_atom": 3.6, "centre_eV": -2.13, "lower_mark_eV": -6.2, "upper_mark_eV": -0.4}, "Th 5f": {"electrons_per_atom": 0.4, "centre_eV": -1.1, "lower_mark_eV": -4.9, "upper_mark_eV": -0.1}, "Cd 4d": {"electrons_per_atom": 9.9, "centre_eV": -9.03, "lower_mark_eV": -9.3, "upper_mark_eV": -8.7}, "Sn 5s": {"electrons_per_atom": 1.5, "centre_eV": -7.23, "lower_mark_eV": -9.1, "upper_mark_eV": -4.0}, "Sn 5p": {"electrons_per_atom": 3.0, "centre_eV": -2.43, "lower_mark_eV": -5.2, "upper_mark_eV": -0.8}}, "states_at_the_fermi_level_per_eV_per_atom": 0.51, "mean_states_per_eV_per_atom_in_ranges_from_the_fermi_level": {"−1.5 to 0 eV": 0.53, "−0.3 to 0 eV": 0.59, "0 to 0.3 eV": 0.48, "0 to 1.5 eV": 0.75}, "shares_at_the_fermi_level_percent": {"Th 6d": 38, "Th 5f": 19, "Sn 5p": 16, "Sn 5s": 1, "Cd 4d": 1, "the rest": 24}, "states_at_the_fermi_level_per_eV_per_atom_of_its_element": {"Th 6d": 0.78, "Th 5f": 0.39, "Cd 4d": 0.01, "Sn 5s": 0.028, "Sn 5p": 0.34}}, "ground_state": {"method": "r²SCAN", "program": "our DFT code", "energy_above_hull_meV_per_atom": 22, "magnetic_order": "none"}, "notes_on_the_results": {"notes": ["Within 1.5 eV of the Fermi level the density of states, per eV and atom and averaged over about 0.1 eV, is highest (1.26) at +1.40 eV. Within 1.5 eV of the Fermi level it is lowest (0.41) at −0.60 eV."]}, "run_times": {"this_property": ["Our DFT code, r²SCAN single point with density of states (4 atoms, 448 k-points, 2,548-point k-mesh for the density of states): 51 s on 4 vCPUs (Intel Xeon)."]}}